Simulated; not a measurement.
{"formula": "FeGe2O4", "space_group": "Imma", "property": "magnetic ground state among collinear orders", "method": {"name": "r²SCAN+U (U = 2.5 eV on Fe)", "program": "dft", "known_error": "On oxides and halides with a U in our tests, it told rightly whether a magnet has a net moment or is an antiferromagnet in 158 of 184, missed measured ordered moments by 0.3 μB on average, and gave an order to 10 of 11 that really have none. Its competing phases and elements may have used one too. Put on one zero, their energies agreed within 0.13 meV per atom in nine of ten, but about one magnetic run in fifty ended in another state."}, "notes": ["The moments are spins alone, and a site's is that within a sphere whose radius is about 0.4 of its atom's shortest bond.", "A label such as O1 counts that element's sites, in the structure's order.", "In our tests on oxides, the gap in r²SCAN with a U missed measured ones by 0.5 eV on average, and was about as often too wide as too narrow.", "With a U, an order of the d orbitals can distort a crystal far more than it really does."], "caution": "Some of these results are doubtful; see the notes after them.", "values": {"magnetic_order": "antiferromagnetic", "kind_of_order_is_decided_in_this_method": true, "net_moment_μB_per_formula_unit": 0.0, "site_moments_μB": {"Fe": [3.36, -3.36], "O1": [0.04, -0.04]}, "list_of_orders_from_another_structure_or_filling": [{"order": "parallel spins", "energy_meV_per_magnetic_atom": 0}, {"order": "spins opposed in 1/4 of the Fe–Fe pairs at 3.78 Å and half at 5.99 Å", "energy_meV_per_magnetic_atom": 26}, {"order": "spins opposed in half of the Fe–Fe pairs at 3.78 Å and none at 5.99 Å", "energy_meV_per_magnetic_atom": 32}, {"order": "spins opposed in half of the Fe–Fe pairs at 3.78 Å and all at 5.99 Å", "energy_meV_per_magnetic_atom": 32}, {"order": "the ground state's order (spins opposed in all of the Fe–Fe pairs at 3.78 Å and none at 5.99 Å)", "energy_meV_per_magnetic_atom": 53}]}, "structure": {"cell": {"a": 5.988, "b": 5.997, "c": 9.229}, "sites": [["Fe", "4e", 0, 0.25, 0.6431], ["Ge", "4a", 0, 0, 0], ["Ge", "4c", 0.25, 0.25, 0.25], ["O", "8h", 0, 0.0131, 0.7996], ["O", "8i", 0.2192, 0.25, 0.0003]], "relaxed_in": "r²SCAN+U (U = 2.5 eV on Fe)", "starting_structure": "a calculated one from the Open Quantum Materials Database"}, "ground_state": {"method": "r²SCAN+U", "program": "dft", "energy_above_hull_meV_per_atom": 397}, "notes_on_the_results": {"notes": ["By their coarse meshes of k-points, the list's energies can be several meV off.", "The runs in the list of orders had another structure, spin state or filling of the orbitals than the ground state, so their energies don't measure the coupling of its spins.", "The crystal's relaxation began in space group I4_1/amd with 14 atoms in the primitive cell, and didn't keep that symmetry.", "Spins are opposed in all of the Fe–Fe pairs at 3.59 Å and in all at 4.00 Å. The spins form alternating (110) layers, 2.1 Å apart.", "This is the lowest state found from 14 collinear starts. The list's distances and energies, per Fe, are from rougher runs with fewer k-points, on one structure from earlier in the search, far from the final one. With the two compared states relaxed and with the full k-points, this state lies 4.5 meV per Fe below parallel spins. The list leaves out further states, from +34 up.", "This order ends lower than in the list, after a relaxation that shifts atoms by up to 0.26 Å.", "Parallel spins gain 1002 meV per Fe by a distortion that changes the crystal's symmetry, to which an opposed order led, and the comparison allows for that.", "The electrons with a U may settle in several states, and this is the lowest that a search found in this cell. The orbitals with a U have less symmetry than the starting structure, and the atoms were free to follow. A run that starts from free atoms' orbitals, with high parallel spins, ends instead in a metal. That lies 4 meV per atom above the lowest state that a search of the orbitals finds, with both on a starting guess that a learned potential had relaxed and DFT hadn't."]}}